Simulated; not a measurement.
{"formula": "BaH2SiP4O14", "space_group": "P-1", "property": "phonon spectrum", "method": {"name": "harmonic phonons by finite displacements in r²SCAN", "program": "The DFT code for the forces and phonopy 4.13 for the interpolation, with our own scripts for the force constants and sums", "known_error": "In our tests of r²SCAN on insulators without moments, the highest optical frequency at Γ, without any longitudinal shift, was typically 1.3% from the measured one (91 crystals) and the entropy at 298 K 1.2% (62), with nine in ten within about 6 and 4%, but one soft polar mode was 30% too low."}, "notes": ["The force constants are from frozen waves at 8 distinct wavevectors, on a superlattice that is at least 9 Å across.", "The LO–TO splitting is from Born charges and ε∞ found by perturbation theory with r²SCAN.", "The optical frequencies at Γ are without the shift of the longitudinal modes.", "The sums over the modes are given whether or not the crystal survives to each temperature, and leave out anharmonicity and thermal expansion.", "An instability between the calculated wavevectors could be missed, as could a weak one to a uniform strain.", "The Debye temperature is that of a Debye spectrum with the same mean frequency, and can lie far from the usual one, which rests on the sound waves.", "The dispersion's lines are in the reciprocal axes of the conventional cell, and run from Γ up to the wave that doubles the primitive cell. A point with * is interpolated, which is least sure for the lowest branches, and can make a real mode imaginary. At ζ = 0 the longitudinal modes have their shift for that direction. On a superlattice under 10 Å across, a low mode with * can be off by half or more, as one was in our test of HfVGe.", "Wavevectors q are in the reciprocal axes of the conventional cell.", "The remaining notes are on the crystal's structure and ground state.", "The gap in r²SCAN is typically 20 to 30% too narrow, by our tests."], "caution": "Some of these results are doubtful; see the notes after them.", "values": {"has_imaginary_modes": null, "highest_frequency_cm-1": 2862, "optical_frequencies_at_gamma_cm-1": [56, 67, 99, 118, 118, 123, 132, 134, 146, 183, 203, 210, 211, 221, 258, 267, 290, 297, 331, 369, 378, 391, 406, 425, 431, 436, 456, 456, 475, 476, 485, 504, 544, 545, 551, 562, 580, 605, 651, 652, 711, 771, 774, 846, 870, 955, 960, 992, 994, 1047, 1066, 1078, 1085, 1120, 1123, 1156, 1157, 1189, 1210, 1212, 1276, 2725, 2732], "highest_longitudinal_frequency_at_gamma_cm-1": 2834, "frequencies_at_zone_boundary_cm-1": {"q = (0, 1/2, 0)": [12, 61, 77, 84, 99, 101, 118, 123, 129, 138, 163, 178, 180, 200, 216, 219, 238, 260, 267, 279, 298, 324, 332, 356, 361, 382, 405, 432, 460, 466, 467, 485, 488, 510, 517, 535, 549, 566, 573, 580, 627, 647, 656, 718, 752, 783, 843, 869, 976, 982, 1001, 1036, 1048, 1073, 1084, 1096, 1100, 1130, 1167, 1193, 1200, 1215, 1215, 1260, 2725, 2742], "q = (0, 0, 1/2)": [34, 49, 56, 68, 84, 88, 92, 106, 123, 131, 138, 158, 190, 200, 207, 221, 221, 258, 270, 289, 295, 333, 370, 375, 391, 405, 429, 435, 438, 454, 460, 471, 479, 490, 504, 544, 544, 550, 579, 580, 613, 650, 655, 713, 774, 793, 851, 871, 952, 976, 988, 997, 1044, 1068, 1076, 1089, 1119, 1127, 1145, 1167, 1210, 1213, 1275, 1278, 2725, 2733], "q = (1/2, 0, 0)": [37, 82, 92, 98, 112, 119, 124, 150, 153, 158, 170, 182, 183, 234, 249, 260, 267, 270, 297, 315, 320, 322, 347, 358, 384, 389, 398, 406, 417, 435, 443, 452, 477, 502, 511, 522, 543, 555, 578, 600, 640, 653, 661, 727, 750, 772, 849, 882, 943, 951, 986, 996, 1053, 1076, 1092, 1125, 1127, 1159, 1170, 1188, 1201, 1213, 1218, 1263, 2812, 2862], "q = (1/2, 1/2, 0)": [40, 77, 85, 100, 113, 123, 125, 134, 144, 175, 181, 203, 206, 213, 231, 232, 262, 267, 297, 304, 310, 318, 331, 355, 375, 385, 411, 422, 429, 450, 458, 472, 487, 490, 517, 521, 534, 551, 564, 586, 629, 649, 668, 735, 761, 763, 858, 884, 942, 962, 978, 990, 1068, 1080, 1080, 1101, 1132, 1165, 1172, 1181, 1191, 1217, 1223, 1272, 2812, 2844], "q = (1/2, 0, 1/2)": [42, 86, 91, 104, 113, 119, 133, 136, 153, 159, 165, 182, 188, 236, 249, 254, 267, 274, 289, 319, 320, 321, 342, 361, 382, 391, 400, 409, 425, 427, 441, 454, 478, 503, 508, 522, 542, 556, 577, 606, 642, 651, 654, 728, 752, 768, 854, 881, 940, 953, 988, 994, 1055, 1073, 1094, 1117, 1127, 1175, 1178, 1179, 1194, 1210, 1221, 1263, 2817, 2854], "q = (1/2, 1/2, 1/2)": [43, 89, 89, 97, 115, 119, 128, 135, 143, 176, 180, 201, 205, 218, 229, 236, 262, 269, 290, 305, 309, 311, 331, 351, 373, 389, 410, 424, 430, 452, 458, 478, 485, 490, 516, 522, 534, 551, 564, 580, 631, 651, 663, 737, 757, 767, 856, 888, 944, 958, 976, 992, 1068, 1075, 1079, 1111, 1132, 1156, 1176, 1187, 1194, 1218, 1221, 1268, 2813, 2843], "q = (0, 1/2, 1/2)": [52, 66, 73, 87, 98, 102, 108, 114, 137, 144, 160, 174, 179, 207, 215, 221, 229, 262, 266, 283, 294, 322, 338, 352, 362, 383, 401, 439, 456, 462, 467, 485, 489, 509, 517, 537, 549, 562, 573, 580, 640, 642, 656, 715, 751, 782, 845, 869, 972, 987, 999, 1038, 1053, 1076, 1084, 1093, 1099, 1132, 1156, 1170, 1211, 1214, 1236, 1258, 2727, 2740]}, "dispersion_cm-1": {"(ζ, 0, 0)": {"ζ = 0": [0, 0, 0, 57, 67, 105, 118, 118, 123, 133, 134, 146, 183, 204, 210, 211, 221, 267, 275, 290, 297, 332, 369, 378, 406, 406, 429, 433, 436, 456, 457, 475, 481, 487, 504, 544, 551, 560, 581, 596, 612, 651, 654, 723, 771, 774, 846, 870, 955, 961, 992, 1004, 1047, 1066, 1078, 1114, 1120, 1151, 1156, 1174, 1209, 1212, 1222, 1276, 2725, 2837], "ζ = 1/4*": [41, 60, 76, 93, 97, 110, 123, 128, 146, 148, 160, 171, 193, 204, 209, 242, 245, 262, 285, 296, 304, 335, 356, 368, 389, 397, 407, 422, 436, 451, 456, 465, 478, 498, 506, 518, 550, 554, 586, 600, 609, 650, 679, 720, 761, 772, 848, 877, 951, 955, 989, 998, 1057, 1067, 1096, 1110, 1125, 1150, 1167, 1179, 1208, 1213, 1216, 1269, 2770, 2850], "ζ = 1/2": [37, 82, 92, 98, 112, 119, 124, 150, 153, 158, 170, 182, 183, 234, 249, 260, 267, 270, 297, 315, 320, 322, 347, 358, 384, 389, 398, 406, 417, 435, 443, 452, 477, 502, 511, 522, 543, 555, 578, 600, 640, 653, 661, 727, 750, 772, 849, 882, 943, 951, 986, 996, 1053, 1076, 1092, 1125, 1127, 1159, 1170, 1188, 1201, 1213, 1218, 1263, 2812, 2862]}, "(0, ζ, 0)": {"ζ = 0": [0, 0, 0, 64, 67, 100, 118, 121, 123, 134, 136, 146, 183, 205, 210, 211, 221, 258, 267, 293, 297, 332, 369, 378, 391, 406, 427, 436, 442, 456, 457, 475, 480, 504, 524, 544, 551, 559, 565, 581, 618, 651, 660, 715, 774, 784, 846, 870, 955, 981, 992, 1036, 1047, 1071, 1078, 1085, 1120, 1123, 1156, 1185, 1206, 1212, 1223, 1276, 2725, 2741], "ζ = 1/4*": [22, 43, 64, 77, 95, 100, 106, 122, 130, 136, 146, 158, 186, 199, 206, 216, 232, 261, 266, 287, 296, 331, 347, 368, 372, 401, 415, 438, 444, 459, 464, 479, 487, 514, 519, 532, 547, 565, 569, 593, 621, 631, 674, 712, 764, 782, 844, 870, 969, 978, 996, 1036, 1048, 1072, 1081, 1088, 1111, 1128, 1161, 1188, 1204, 1213, 1220, 1268, 2725, 2742], "ζ = 1/2": [12, 61, 77, 84, 99, 101, 118, 123, 129, 138, 163, 178, 180, 200, 216, 219, 238, 260, 267, 279, 298, 324, 332, 356, 361, 382, 405, 432, 460, 466, 467, 485, 488, 510, 517, 535, 549, 566, 573, 580, 627, 647, 656, 718, 752, 783, 843, 869, 976, 982, 1001, 1036, 1048, 1073, 1084, 1096, 1100, 1130, 1167, 1193, 1200, 1215, 1215, 1260, 2725, 2742]}, "(0, 0, ζ)": {"ζ = 0": [0, 0, 0, 59, 67, 99, 118, 123, 129, 134, 146, 150, 183, 203, 210, 211, 221, 260, 267, 290, 297, 331, 369, 378, 392, 406, 426, 436, 437, 457, 457, 475, 478, 488, 504, 544, 545, 551, 580, 581, 610, 651, 655, 712, 774, 793, 851, 870, 955, 968, 992, 995, 1047, 1066, 1078, 1087, 1120, 1124, 1156, 1161, 1210, 1212, 1276, 1277, 2725, 2732], "ζ = 1/4*": [21, 34, 46, 56, 70, 94, 112, 114, 127, 132, 141, 154, 187, 203, 206, 217, 221, 262, 265, 291, 295, 332, 370, 377, 391, 405, 427, 435, 438, 455, 458, 473, 478, 489, 504, 544, 545, 551, 580, 580, 611, 650, 655, 713, 774, 793, 851, 871, 953, 972, 990, 996, 1045, 1067, 1077, 1088, 1119, 1125, 1150, 1165, 1210, 1213, 1275, 1278, 2725, 2733], "ζ = 1/2": [34, 49, 56, 68, 84, 88, 92, 106, 123, 131, 138, 158, 190, 200, 207, 221, 221, 258, 270, 289, 295, 333, 370, 375, 391, 405, 429, 435, 438, 454, 460, 471, 479, 490, 504, 544, 544, 550, 579, 580, 613, 650, 655, 713, 774, 793, 851, 871, 952, 976, 988, 997, 1044, 1068, 1076, 1089, 1119, 1127, 1145, 1167, 1210, 1213, 1275, 1278, 2725, 2733]}}, "density_of_states": {"bin_width_cm-1": 200, "percent_of_modes": [20, 20, 21, 9, 8, 13, 6, 0, 0, 0, 0, 0, 0, 2, 1]}, "mean_frequency_cm-1": 631, "mean_frequency_by_element_cm-1": {"Ba": 85, "H": 1534, "Si": 510, "P": 651, "O": 543}, "debye_temperature_of_the_mean_frequency_K": 1210, "widest_gap_cm-1": 1441, "branch_groups": [{"branches": 43, "range_cm-1": [0, 693], "kinetic_energy_percent": {"O": 71, "P": 16}}, {"branches": 1, "range_cm-1": [708, 737], "kinetic_energy_percent": {"O": 43, "Si": 30, "P": 26}}, {"branches": 2, "range_cm-1": [750, 799], "kinetic_energy_percent": {"O": 51, "P": 40}}, {"branches": 1, "range_cm-1": [843, 858], "kinetic_energy_percent": {"H": 85}}, {"branches": 1, "range_cm-1": [869, 888], "kinetic_energy_percent": {"H": 91}}, {"branches": 16, "range_cm-1": [940, 1284], "kinetic_energy_percent": {"O": 62, "P": 26, "H": 12}}, {"branches": 2, "range_cm-1": [2725, 2862], "kinetic_energy_percent": {"H": 92}}], "zero_point_energy_meV_per_atom": 117.3, "vibrational_free_energy_meV_per_atom": {"50 K": 117, "100 K": 116, "200 K": 109, "298 K": 97, "600 K": 33, "1000 K": -101}, "vibrational_entropy_J_per_K_mol_atoms": {"50 K": 1.2, "100 K": 3.7, "200 K": 9.2, "298 K": 14.2, "600 K": 26.3, "1000 K": 37.3}, "isochoric_heat_capacity_J_per_K_mol_atoms": {"50 K": 2.3, "100 K": 5.5, "200 K": 10.6, "298 K": 14.3, "600 K": 20.1, "1000 K": 22.7}, "isochoric_specific_heat_at_298_K_J_per_g_K": 0.609, "mean_on_site_force_constant_N_per_m": {"Ba": 79, "H": 184, "Si": 496, "P": 1055, "O": 411}, "rms_displacement_along_one_axis_at_298_K_Å": null, "rms_displacement_along_one_axis_at_0_K_Å": null, "rms_displacement_by_axis_at_298_K_Å": null}, "structure": {"cell": {"a": 4.614, "b": 6.613, "c": 9.024, "alpha": 75.14, "beta": 85.55, "gamma": 75.82}, "sites": [["Ba", "1a", 0, 0, 0], ["H", "2i", 0.4582, 0.4583, 0.1693], ["Si", "1b", 0, 0, 0.5], ["P", "2i", 0.0954, 0.5614, 0.7376], ["P", "2i", 0.4138, 0.1687, 0.6651], ["O", "2i", 0.0736, 0.2285, 0.3642], ["O", "2i", 0.1137, 0.5613, 0.1658], ["O", "2i", 0.1491, 0.0743, 0.6483], ["O", "2i", 0.2884, 0.4258, 0.6267], ["O", "2i", 0.3206, 0.6118, 0.8349], ["O", "2i", 0.3542, 0.8524, 0.4616], ["O", "2i", 0.4871, 0.9093, 0.172]], "relaxed_in": "r²SCAN", "starting_structure": "a measured one from the Crystallography Open Database"}, "ground_state": {"method": "r²SCAN", "program": "dft", "energy_above_hull_meV_per_atom": 0, "magnetic_order": "none"}, "notes_on_the_results": {"notes": ["The mode of 12 cm⁻¹ at q = (0, 1/2, 0) is within the calculation's noise of zero, and so might be imaginary.", "The zone's boundary is listed only where a wave doubles the cell. The softest mode there has 50% of its kinetic energy on Ba, 33% on O and 12% on P. Ba moves furthest.", "A mode at Γ or on the zone's boundary is too soft, beside the calculation's noise, to be sure of its frequency or that it's real, so the displacements are unsettled and may be far off, and the sums at 50 to 200 K are less sure than the rest."]}, "run_times": {"this_property": ["r²SCAN single point, 73 runs (22 atoms, 48 k-points): 17 to 25 s each on 4 vCPUs (AMD EPYC), summing to 25 min.", "r²SCAN single point, 242 runs (44 atoms, 24 k-points): 10 to 17 s each on 16 vCPUs (AMD EPYC), summing to 55 min.", "r²SCAN DFPT permittivity and Born charges with their ground state (22 atoms, 40 k-points, further k-points of its own for the field's response): 17 s on 16 vCPUs (AMD EPYC).", "phonopy, phonon spectrum and thermal properties from given force constants (22 atoms): 10 s on 4 vCPUs (AMD EPYC).", "phonopy, phonon density of states from given force constants (22 atoms): 5 s on 4 vCPUs (AMD EPYC).", "phonopy, phonon dispersion from given force constants (22 atoms): 2 s on 4 vCPUs (AMD EPYC).", "Together these used 16 vCPU-hours."]}}